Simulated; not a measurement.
{"formula": "ZnGaVO4", "space_group": "C2/m", "property": "magnetic ordering temperature, exchange couplings and magnons", "method": {"name": "r²SCAN+U (U = 1 eV on V) fit to collinear orders' energies, with a classical Monte Carlo", "program": "The DFT code and UppASD 6.0.2", "known_error": "On oxides and fluorides with a U it was mostly too low, and came within a quarter of the measured ordering temperature for 7 of 9 in our first test but only 1 of 11 in a second, where it gave 0.1 to 2 times the measured one, and it was far too high for a ferromagnetic iodide."}, "notes": ["The couplings are from the energies of collinear orders, with the relaxed crystal held. 18 runs were made, in cells of up to 56 atoms. The k-meshes have 16 to 36 points.", "The magnons are from linear spin-wave theory without anisotropy.", "The Curie–Weiss temperature is much rougher than an ordering temperature, and can have the wrong sign where couplings compete.", "A coupling's neighbours are the number of such pairs that an atom of its first site has, on average.", "With the same couplings, quantum spins S would have mean-field and Curie–Weiss temperatures (S + 1)/S times as large as these classical ones.", "With a U the couplings and magnons may still be too strong. Classical spins order too low, which can hide that in the temperature.", "The remaining notes are on the crystal's structure and ground state.", "In our tests on oxides, the gap in r²SCAN with a U missed measured ones by 0.5 eV on average, and was about as often too wide as too narrow.", "r²SCAN+U can choose the wrong magnetic order, or give one to a crystal that really has none.", "With a U, an order of the d orbitals can distort a crystal far more than it really does."], "caution": "Some of these results are doubtful; see the notes after them.", "values": {"neel_temperature_K": 28, "mean_field_temperature_K": 36, "curie_weiss_temperature_K": 6.7, "model_keeps_the_order": true, "magnon_bandwidth_meV": 12, "fastest_magnon_speed_km_per_s": 3.4, "slowest_magnon_speed_km_per_s": 1.9, "mean_spins_with_what_they_induce_μB": {"V": 2.0}, "chief_couplings": [{"pair": "V–V", "distance_Å": 2.95, "neighbours": 2, "spins": "parallel", "J_meV": 1.09}, {"pair": "V–V", "distance_Å": 5.16, "neighbours": 2, "spins": "opposed", "J_meV": -0.3}, {"pair": "V–V", "distance_Å": 5.18, "neighbours": 2, "spins": "opposed", "J_meV": -0.53}, {"pair": "V–V", "distance_Å": 5.88, "neighbours": 2, "spins": "parallel", "J_meV": 0.12}, {"pair": "V–V", "distance_Å": 5.89, "neighbours": 2, "spins": "parallel", "J_meV": 1.38}, {"pair": "V–V", "distance_Å": 5.94, "neighbours": 2, "spins": "opposed", "J_meV": -0.24}, {"pair": "V–V", "distance_Å": 5.94, "neighbours": 2, "spins": "opposed", "J_meV": -0.09}, {"pair": "V–V", "distance_Å": 5.96, "neighbours": 2, "spins": "opposed", "J_meV": -0.59}, {"pair": "V–V", "distance_Å": 5.96, "neighbours": 2, "spins": "opposed", "J_meV": -0.12}, {"pair": "V–V", "distance_Å": 6.57, "neighbours": 4, "spins": "parallel", "J_meV": 0.06}]}, "structure": {"cell": {"a": 10.323, "b": 5.893, "c": 5.875, "beta": 124.44}, "sites": [["Zn", "4i", 0.3759, 0, 0.6259], ["Ga", "2a", 0, 0, 0], ["Ga", "2c", 0, 0, 0.5], ["V", "4e", 0.25, 0.25, 0], ["O", "4i", 0.2347, 0, 0.7538], ["O", "4i", 0.2376, 0, 0.2171], ["O", "8j", 0.0087, 0.2259, 0.7594]], "relaxed_in": "r²SCAN+U (U = 1 eV on V)", "starting_structure": "a calculated one from the Alexandria database"}, "ground_state": {"method": "r²SCAN+U", "program": "dft", "energy_above_hull_meV_per_atom": 16, "magnetic_order": "antiferromagnetic"}, "notes_on_the_results": {"notes": ["Some of its fitted couplings may be false, so none of these values can be relied on.", "They are fitted to E = −Σ J e·e over pairs of unit vectors, so a positive J favours parallel spins. There are 10 couplings, out to 6.6 Å, which take in those of longer bonds. The fit misses the energies by 0.11 meV per spin, where those energies span 6.5 meV per spin. So large a misfit could hide weak couplings that matter, so the results are rough.", "All of one atom's couplings add up to: V +9.18 meV. In such a sum each counts as positive where it favours this order. In the model, parallel spins lie 3.7 meV per spin above this order, with the structure held.", "In the model this order is stable against every small turn, so no spiral, canting or other order lies lower.", "The fit has strong couplings of opposite signs at about 5.9 Å. They may stand in for a longer bond that it lacks, in which case its ordering temperature and magnons may be far off.", "The remaining notes are on the crystal's structure and ground state.", "The crystal's structure is within 0.1 Å of space group Imma.", "The crystal's relaxation began in space group Imma with 14 atoms in the primitive cell, and didn't keep that symmetry."]}, "run_times": {"this_property": ["r²SCAN+U single point, 18 runs (spin-polarised): from 10 s (28 atoms, 36 k-points) to 44 s (56 atoms, 16 k-points) on 16 vCPUs (AMD EPYC), summing to 7.8 min.", "UppASD, classical Heisenberg Monte Carlo temperature scan with the model's ground state and spin waves (4 spins and 44 couplings per cell, supercells of some thousands of spins): 16 s on 16 vCPUs (Intel Xeon).", "Together these used 2.1 vCPU-hours."]}}